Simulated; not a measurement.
{"series": "H beside an impurity on one Ga site of Al₀.₂₅Ga₀.₇₅N (at Ga120) in a stack of Si₃N₄ on the polar faces of Al₀.₂₅Ga₀.₇₅N, by the impurity", "what_changes": "the impurity", "about": "These values are gathered from the members' own records, and the series may have further members that aren't given here. A pair of members is compared in the methods that have both. The methods disagree on it if two put it in opposite orders, each by more than any stated margin, and it's otherwise too close to tell if one is within that margin. Signs are counted likewise. A percentage is null where the mean size is within the margin. Agreement between methods doesn't show that they're right.", "quantities": [{"quantity": "the binding energy against the free atoms or radicals, in eV, with the Fermi level at mid-gap in Al₀.₂₅Ga₀.₇₅N", "methods_and_checks": ["Plane-wave PAW DFT, with waves that fade out about a cutoff of 510 eV and end at 561, the one k-point (¼, ¼, ¼) and 0.01 eV of Gaussian smearing. The meta-GGA r²SCAN and the screened hybrid HSE06 each relaxed all the atoms, at a fixed lattice. The learned potential PET-MAD proposed the forms. Each defect is in its lowest held charge, and a group such as OH is whole unless a note says otherwise. A layer's band edges are calculated apart, in the same functional on a k-mesh, and lined up by the potential at its inner atoms. They are the bulk material's, and lack a thin layer's confinement, though a monolayer's are those of the lone sheet. A crystal's have r²SCAN's shift from spin–orbit coupling, which nothing else has, and a glass's lie in the tails of its bands. Against 10 measured activation energies of H₂'s reaction with dangling bonds and of the H's loss, with zero-point terms, HSE06 was 0.35 eV off on average (16% of their size). That missed our marks, but beat predicting no change between like cases. The others' mean misses were: HISS 0.36 eV (17%), r²SCAN 0.39 eV (18%). At the Si and Ge of a channel, its barriers counted from H₂ in the gas were on average 0.33 eV too low (21%), and its energies to free an H atom 0.48 eV too high (18%). Some of the measured barriers count from H₂ dissolved in the oxide, which could move that first error by 0.1 eV (6%) either way. Those are all in Si, SiGe, SiC or SiO₂, and no other material's, passivant's or step's energy was checked. r²SCAN's anharmonic X–H stretches were on average 2.6% from 12 measured ones, some of them on free surfaces. That failed our check, as it did no better between like cases than predicting no change. Against 10 measured levels of dangling bonds at Si and SiC under SiO₂, HSE06 was 0.58 eV off on average (28% of the gap). That failed our check, as it did no better between like cases than predicting no change. On Si its +1/0 levels were on average 0.31 eV too low (28%), and its 0/−1 levels 0.13 eV too high (12%). On SiC those of a C adatom over a second-layer C, which may not be the measured centre, were 2.01 eV too high (62%). On the hollow site, which was tried afterwards, its +1/0 level was 0.43 eV too low (13%), and its 0/−1 level 0.92 eV too high (28%). Against 46 measured levels of main-group defects in bulk crystals, placed in the middle of such stacks' channels, HSE06 gave a value for 43, and was 0.13 eV off on average (7% of the gap). That missed our marks, but beat predicting no change between like cases. Against 24 measured levels of transition metals placed likewise, HSE06 was 0.18 eV off on average (13% of the gap). That passed our check. Against 9 measured levels in insulators, which are less surely assigned, HSE06 gave a value for 7, and was 0.54 eV off on average (8% of the insulator's calculated gap), mostly too low. That missed our marks, but beat predicting no change between like cases. Against 36 measured valence offsets at insulators, HSE06 was 0.73 eV off on average (36% of their size), mostly too low. That missed our marks, but beat predicting no change between like cases. HSE06's isotropic hyperfine couplings were a median of 22% from 9 measured ones. That missed our marks, but beat predicting no change between like cases. For Si₃N₄ on the polar faces of Al₀.₂₅Ga₀.₇₅N, the HSE06 barrier for holes from Al₀.₂₅Ga₀.₇₅N into amorphous Si₃N₄, at its (0001) face, is 0.83 eV (19% of the latter layer's calculated gap) under one laboratory's measurement. For Si₃N₄ on the polar faces of Al₀.₂₅Ga₀.₇₅N, the HSE06 barrier for electrons from Al₀.₂₅Ga₀.₇₅N into amorphous Si₃N₄, at its (0001) face, is 0.70 eV (94%) over one laboratory's measurement. At the nitride's K centre (a dangling bond on Si with three N behind it), HSE06 had the neutral's spin on that Si, as measured, at 6 of 6 sites, and the measured negative U at 2 of 6 sites (with no value at 1). The mean of its two levels was 1.22 eV too low (27% of the gap). This is no independent check. "], "members": [{"member": "Ca", "note": "At mid-gap HSE06 has the charge −1 when bare, and 0 with the passivant.", "HSE06": 3.69, "HISS": 3.74, "r²SCAN": 3.53}, {"member": "Fe", "note": "In HSE06's charge +1, 0 and −1 the passivant isn't bonded to Fe293, as it is in the rest. A level between the two sorts moves the passivant, which may have a barrier. With the passivant: In charge +1 the atoms ended in different forms in HSE06 and r²SCAN, so part of their difference is one of structure.", "HSE06": 2.44, "HISS": 2.81, "r²SCAN": 2.2}, {"member": "Ge", "note": "At mid-gap HSE06 has the charge +1 when bare, and +2 with the passivant. Bare: In charge 0 the atoms ended in different forms in HSE06 and r²SCAN, so part of their difference is one of structure.", "HSE06": 1.38, "HISS": 1.4, "r²SCAN": 1.53}, {"member": "Mg", "note": "At mid-gap HSE06 has the charge −1 when bare, and 0 with the passivant.", "HSE06": 3.66, "HISS": 3.72, "r²SCAN": 3.51}, {"member": "Si", "note": "At mid-gap HSE06 has the charge +1 when bare, and +2 with the passivant. In HSE06's charge +2 and +1 the passivant isn't bonded to Si293, as it is in the rest. A level between the two sorts moves the passivant, which may have a barrier.", "HSE06": 1.59, "HISS": 1.67, "r²SCAN": 1.45}, {"member": "Zn", "note": "At mid-gap HSE06 has the charge −1 when bare, and 0 with the passivant.", "HSE06": 3.68, "HISS": 3.74, "r²SCAN": 3.52}], "agreement": {"margin": 0.05, "all methods": {"on_each_member's_sign": {"agree": 6, "disagree": 0}, "on_each_pair's_order": {"agree": 11, "disagree": 1, "too_close_to_tell": 3}}, "HISS against HSE06": {"on_each_member's_sign": {"agree": 6, "disagree": 0}, "on_each_pair's_order": {"agree": 12, "disagree": 0, "too_close_to_tell": 3}, "mean_difference": 0.107, "mean_absolute_difference_as_percent_of_the_mean_size": 3.9, "mean_absolute_difference_in_changes_between_members_as_percent_of_their_mean_size": 9.7}, "r²SCAN against HSE06": {"on_each_member's_sign": {"agree": 6, "disagree": 0}, "on_each_pair's_order": {"agree": 11, "disagree": 1, "too_close_to_tell": 3}, "mean_difference": -0.117, "mean_absolute_difference_as_percent_of_the_mean_size": 6.1, "mean_absolute_difference_in_changes_between_members_as_percent_of_their_mean_size": 10.6}}}, {"quantity": "the energy that passivation takes up, in eV, with atoms exchanged with their elements and the Fermi level at mid-gap in Al₀.₂₅Ga₀.₇₅N", "methods_and_checks": ["Plane-wave PAW DFT, with waves that fade out about a cutoff of 510 eV and end at 561, the one k-point (¼, ¼, ¼) and 0.01 eV of Gaussian smearing. The meta-GGA r²SCAN and the screened hybrid HSE06 each relaxed all the atoms, at a fixed lattice. The learned potential PET-MAD proposed the forms. Each defect is in its lowest held charge, and a group such as OH is whole unless a note says otherwise. A layer's band edges are calculated apart, in the same functional on a k-mesh, and lined up by the potential at its inner atoms. They are the bulk material's, and lack a thin layer's confinement, though a monolayer's are those of the lone sheet. A crystal's have r²SCAN's shift from spin–orbit coupling, which nothing else has, and a glass's lie in the tails of its bands. Against 10 measured activation energies of H₂'s reaction with dangling bonds and of the H's loss, with zero-point terms, HSE06 was 0.35 eV off on average (16% of their size). That missed our marks, but beat predicting no change between like cases. The others' mean misses were: HISS 0.36 eV (17%), r²SCAN 0.39 eV (18%). At the Si and Ge of a channel, its barriers counted from H₂ in the gas were on average 0.33 eV too low (21%), and its energies to free an H atom 0.48 eV too high (18%). Some of the measured barriers count from H₂ dissolved in the oxide, which could move that first error by 0.1 eV (6%) either way. Those are all in Si, SiGe, SiC or SiO₂, and no other material's, passivant's or step's energy was checked. r²SCAN's anharmonic X–H stretches were on average 2.6% from 12 measured ones, some of them on free surfaces. That failed our check, as it did no better between like cases than predicting no change. Against 10 measured levels of dangling bonds at Si and SiC under SiO₂, HSE06 was 0.58 eV off on average (28% of the gap). That failed our check, as it did no better between like cases than predicting no change. On Si its +1/0 levels were on average 0.31 eV too low (28%), and its 0/−1 levels 0.13 eV too high (12%). On SiC those of a C adatom over a second-layer C, which may not be the measured centre, were 2.01 eV too high (62%). On the hollow site, which was tried afterwards, its +1/0 level was 0.43 eV too low (13%), and its 0/−1 level 0.92 eV too high (28%). Against 46 measured levels of main-group defects in bulk crystals, placed in the middle of such stacks' channels, HSE06 gave a value for 43, and was 0.13 eV off on average (7% of the gap). That missed our marks, but beat predicting no change between like cases. Against 24 measured levels of transition metals placed likewise, HSE06 was 0.18 eV off on average (13% of the gap). That passed our check. Against 9 measured levels in insulators, which are less surely assigned, HSE06 gave a value for 7, and was 0.54 eV off on average (8% of the insulator's calculated gap), mostly too low. That missed our marks, but beat predicting no change between like cases. Against 36 measured valence offsets at insulators, HSE06 was 0.73 eV off on average (36% of their size), mostly too low. That missed our marks, but beat predicting no change between like cases. HSE06's isotropic hyperfine couplings were a median of 22% from 9 measured ones. That missed our marks, but beat predicting no change between like cases. For Si₃N₄ on the polar faces of Al₀.₂₅Ga₀.₇₅N, the HSE06 barrier for holes from Al₀.₂₅Ga₀.₇₅N into amorphous Si₃N₄, at its (0001) face, is 0.83 eV (19% of the latter layer's calculated gap) under one laboratory's measurement. For Si₃N₄ on the polar faces of Al₀.₂₅Ga₀.₇₅N, the HSE06 barrier for electrons from Al₀.₂₅Ga₀.₇₅N into amorphous Si₃N₄, at its (0001) face, is 0.70 eV (94%) over one laboratory's measurement. At the nitride's K centre (a dangling bond on Si with three N behind it), HSE06 had the neutral's spin on that Si, as measured, at 6 of 6 sites, and the measured negative U at 2 of 6 sites (with no value at 1). The mean of its two levels was 1.22 eV too low (27% of the gap). This is no independent check. "], "members": [{"member": "Ca", "note": "At mid-gap HSE06 has the charge −1 when bare, and 0 with the passivant.", "HSE06": -1.42, "HISS": -1.48, "r²SCAN": -1.2}, {"member": "Fe", "note": "In HSE06's charge +1, 0 and −1 the passivant isn't bonded to Fe293, as it is in the rest. A level between the two sorts moves the passivant, which may have a barrier. With the passivant: In charge +1 the atoms ended in different forms in HSE06 and r²SCAN, so part of their difference is one of structure.", "HSE06": -0.17, "HISS": -0.55, "r²SCAN": 0.14}, {"member": "Ge", "note": "At mid-gap HSE06 has the charge +1 when bare, and +2 with the passivant. Bare: In charge 0 the atoms ended in different forms in HSE06 and r²SCAN, so part of their difference is one of structure.", "HSE06": 0.89, "HISS": 0.86, "r²SCAN": 0.8}, {"member": "Mg", "note": "At mid-gap HSE06 has the charge −1 when bare, and 0 with the passivant.", "HSE06": -1.39, "HISS": -1.46, "r²SCAN": -1.17}, {"member": "Si", "note": "At mid-gap HSE06 has the charge +1 when bare, and +2 with the passivant. In HSE06's charge +2 and +1 the passivant isn't bonded to Si293, as it is in the rest. A level between the two sorts moves the passivant, which may have a barrier.", "HSE06": 0.68, "HISS": 0.59, "r²SCAN": 0.88}, {"member": "Zn", "note": "At mid-gap HSE06 has the charge −1 when bare, and 0 with the passivant.", "HSE06": -1.41, "HISS": -1.48, "r²SCAN": -1.19}], "agreement": {"margin": 0.05, "all methods": {"on_each_member's_sign": {"agree": 5, "disagree": 1}, "on_each_pair's_order": {"agree": 11, "disagree": 1, "too_close_to_tell": 3}}, "HISS against HSE06": {"on_each_member's_sign": {"agree": 6, "disagree": 0}, "on_each_pair's_order": {"agree": 12, "disagree": 0, "too_close_to_tell": 3}, "mean_difference": -0.117, "mean_absolute_difference_as_percent_of_the_mean_size": 11.7, "mean_absolute_difference_in_changes_between_members_as_percent_of_their_mean_size": 9.7}, "r²SCAN against HSE06": {"on_each_member's_sign": {"agree": 5, "disagree": 1}, "on_each_pair's_order": {"agree": 11, "disagree": 1, "too_close_to_tell": 3}, "mean_difference": 0.18, "mean_absolute_difference_as_percent_of_the_mean_size": 21.1, "mean_absolute_difference_in_changes_between_members_as_percent_of_their_mean_size": 10.8}}}, {"quantity": "the level +1/0 with the passivant, in eV over the valence edge of Al₀.₂₅Ga₀.₇₅N", "methods_and_checks": ["Plane-wave PAW DFT, with waves that fade out about a cutoff of 510 eV and end at 561, the one k-point (¼, ¼, ¼) and 0.01 eV of Gaussian smearing. The meta-GGA r²SCAN and the screened hybrid HSE06 each relaxed all the atoms, at a fixed lattice. The learned potential PET-MAD proposed the forms. Each defect is in its lowest held charge, and a group such as OH is whole unless a note says otherwise. A layer's band edges are calculated apart, in the same functional on a k-mesh, and lined up by the potential at its inner atoms. They are the bulk material's, and lack a thin layer's confinement, though a monolayer's are those of the lone sheet. A crystal's have r²SCAN's shift from spin–orbit coupling, which nothing else has, and a glass's lie in the tails of its bands. Against 10 measured activation energies of H₂'s reaction with dangling bonds and of the H's loss, with zero-point terms, HSE06 was 0.35 eV off on average (16% of their size). That missed our marks, but beat predicting no change between like cases. The others' mean misses were: HISS 0.36 eV (17%), r²SCAN 0.39 eV (18%). At the Si and Ge of a channel, its barriers counted from H₂ in the gas were on average 0.33 eV too low (21%), and its energies to free an H atom 0.48 eV too high (18%). Some of the measured barriers count from H₂ dissolved in the oxide, which could move that first error by 0.1 eV (6%) either way. Those are all in Si, SiGe, SiC or SiO₂, and no other material's, passivant's or step's energy was checked. r²SCAN's anharmonic X–H stretches were on average 2.6% from 12 measured ones, some of them on free surfaces. That failed our check, as it did no better between like cases than predicting no change. Against 10 measured levels of dangling bonds at Si and SiC under SiO₂, HSE06 was 0.58 eV off on average (28% of the gap). That failed our check, as it did no better between like cases than predicting no change. On Si its +1/0 levels were on average 0.31 eV too low (28%), and its 0/−1 levels 0.13 eV too high (12%). On SiC those of a C adatom over a second-layer C, which may not be the measured centre, were 2.01 eV too high (62%). On the hollow site, which was tried afterwards, its +1/0 level was 0.43 eV too low (13%), and its 0/−1 level 0.92 eV too high (28%). Against 46 measured levels of main-group defects in bulk crystals, placed in the middle of such stacks' channels, HSE06 gave a value for 43, and was 0.13 eV off on average (7% of the gap). That missed our marks, but beat predicting no change between like cases. Against 24 measured levels of transition metals placed likewise, HSE06 was 0.18 eV off on average (13% of the gap). That passed our check. Against 9 measured levels in insulators, which are less surely assigned, HSE06 gave a value for 7, and was 0.54 eV off on average (8% of the insulator's calculated gap), mostly too low. That missed our marks, but beat predicting no change between like cases. Against 36 measured valence offsets at insulators, HSE06 was 0.73 eV off on average (36% of their size), mostly too low. That missed our marks, but beat predicting no change between like cases. HSE06's isotropic hyperfine couplings were a median of 22% from 9 measured ones. That missed our marks, but beat predicting no change between like cases. For Si₃N₄ on the polar faces of Al₀.₂₅Ga₀.₇₅N, the HSE06 barrier for holes from Al₀.₂₅Ga₀.₇₅N into amorphous Si₃N₄, at its (0001) face, is 0.83 eV (19% of the latter layer's calculated gap) under one laboratory's measurement. For Si₃N₄ on the polar faces of Al₀.₂₅Ga₀.₇₅N, the HSE06 barrier for electrons from Al₀.₂₅Ga₀.₇₅N into amorphous Si₃N₄, at its (0001) face, is 0.70 eV (94%) over one laboratory's measurement. At the nitride's K centre (a dangling bond on Si with three N behind it), HSE06 had the neutral's spin on that Si, as measured, at 6 of 6 sites, and the measured negative U at 2 of 6 sites (with no value at 1). The mean of its two levels was 1.22 eV too low (27% of the gap). This is no independent check. "], "members": [{"member": "Fe", "note": "In HSE06's charge +1, 0 and −1 the passivant isn't bonded to Fe293, as it is in the rest. A level between the two sorts moves the passivant, which may have a barrier. With the passivant: In charge +1 the atoms ended in different forms in HSE06 and r²SCAN, so part of their difference is one of structure.", "HSE06": 1.37, "HISS": 1.46, "TASK": 1.69, "r²SCAN": 1.08}, {"member": "Ge", "note": "In HSE06 these two charges are never the lowest together. Bare: In charge 0 the atoms ended in different forms in HSE06 and r²SCAN, so part of their difference is one of structure.", "HSE06": 1.83, "HISS": 2.32, "TASK": 1.43, "r²SCAN": 1.28}, {"member": "Si", "note": "In HSE06's charge +2 and +1 the passivant isn't bonded to Si293, as it is in the rest. A level between the two sorts moves the passivant, which may have a barrier.", "HSE06": 2.76, "HISS": 3.37, "TASK": 2.25, "r²SCAN": 2.22}], "agreement": {"margin": 0.05, "HISS against HSE06": {"on_each_member's_sign": {"agree": 3, "disagree": 0}, "on_each_pair's_order": {"agree": 3, "disagree": 0}, "mean_difference": 0.397, "mean_absolute_difference_as_percent_of_the_mean_size": 20.0, "mean_absolute_difference_in_changes_between_members_as_percent_of_their_mean_size": 37.4}, "TASK against HSE06": {"on_each_member's_sign": {"agree": 3, "disagree": 0}, "on_each_pair's_order": {"agree": 2, "disagree": 1}, "mean_difference": -0.197, "mean_absolute_difference_as_percent_of_the_mean_size": 20.6, "mean_absolute_difference_in_changes_between_members_as_percent_of_their_mean_size": 59.7}, "r²SCAN against HSE06": {"on_each_member's_sign": {"agree": 3, "disagree": 0}, "on_each_pair's_order": {"agree": 3, "disagree": 0}, "mean_difference": -0.46, "mean_absolute_difference_as_percent_of_the_mean_size": 23.2, "mean_absolute_difference_in_changes_between_members_as_percent_of_their_mean_size": 18.7}}}, {"quantity": "the level +2/+1 with the passivant, in eV over the valence edge of Al₀.₂₅Ga₀.₇₅N", "methods_and_checks": ["Plane-wave PAW DFT, with waves that fade out about a cutoff of 510 eV and end at 561, the one k-point (¼, ¼, ¼) and 0.01 eV of Gaussian smearing. The meta-GGA r²SCAN and the screened hybrid HSE06 each relaxed all the atoms, at a fixed lattice. The learned potential PET-MAD proposed the forms. Each defect is in its lowest held charge, and a group such as OH is whole unless a note says otherwise. A layer's band edges are calculated apart, in the same functional on a k-mesh, and lined up by the potential at its inner atoms. They are the bulk material's, and lack a thin layer's confinement, though a monolayer's are those of the lone sheet. A crystal's have r²SCAN's shift from spin–orbit coupling, which nothing else has, and a glass's lie in the tails of its bands. Against 10 measured activation energies of H₂'s reaction with dangling bonds and of the H's loss, with zero-point terms, HSE06 was 0.35 eV off on average (16% of their size). That missed our marks, but beat predicting no change between like cases. The others' mean misses were: HISS 0.36 eV (17%), r²SCAN 0.39 eV (18%). At the Si and Ge of a channel, its barriers counted from H₂ in the gas were on average 0.33 eV too low (21%), and its energies to free an H atom 0.48 eV too high (18%). Some of the measured barriers count from H₂ dissolved in the oxide, which could move that first error by 0.1 eV (6%) either way. Those are all in Si, SiGe, SiC or SiO₂, and no other material's, passivant's or step's energy was checked. r²SCAN's anharmonic X–H stretches were on average 2.6% from 12 measured ones, some of them on free surfaces. That failed our check, as it did no better between like cases than predicting no change. Against 10 measured levels of dangling bonds at Si and SiC under SiO₂, HSE06 was 0.58 eV off on average (28% of the gap). That failed our check, as it did no better between like cases than predicting no change. On Si its +1/0 levels were on average 0.31 eV too low (28%), and its 0/−1 levels 0.13 eV too high (12%). On SiC those of a C adatom over a second-layer C, which may not be the measured centre, were 2.01 eV too high (62%). On the hollow site, which was tried afterwards, its +1/0 level was 0.43 eV too low (13%), and its 0/−1 level 0.92 eV too high (28%). Against 46 measured levels of main-group defects in bulk crystals, placed in the middle of such stacks' channels, HSE06 gave a value for 43, and was 0.13 eV off on average (7% of the gap). That missed our marks, but beat predicting no change between like cases. Against 24 measured levels of transition metals placed likewise, HSE06 was 0.18 eV off on average (13% of the gap). That passed our check. Against 9 measured levels in insulators, which are less surely assigned, HSE06 gave a value for 7, and was 0.54 eV off on average (8% of the insulator's calculated gap), mostly too low. That missed our marks, but beat predicting no change between like cases. Against 36 measured valence offsets at insulators, HSE06 was 0.73 eV off on average (36% of their size), mostly too low. That missed our marks, but beat predicting no change between like cases. HSE06's isotropic hyperfine couplings were a median of 22% from 9 measured ones. That missed our marks, but beat predicting no change between like cases. For Si₃N₄ on the polar faces of Al₀.₂₅Ga₀.₇₅N, the HSE06 barrier for holes from Al₀.₂₅Ga₀.₇₅N into amorphous Si₃N₄, at its (0001) face, is 0.83 eV (19% of the latter layer's calculated gap) under one laboratory's measurement. For Si₃N₄ on the polar faces of Al₀.₂₅Ga₀.₇₅N, the HSE06 barrier for electrons from Al₀.₂₅Ga₀.₇₅N into amorphous Si₃N₄, at its (0001) face, is 0.70 eV (94%) over one laboratory's measurement. At the nitride's K centre (a dangling bond on Si with three N behind it), HSE06 had the neutral's spin on that Si, as measured, at 6 of 6 sites, and the measured negative U at 2 of 6 sites (with no value at 1). The mean of its two levels was 1.22 eV too low (27% of the gap). This is no independent check. "], "members": [{"member": "Ge", "note": "In HSE06 these two charges are never the lowest together. Bare: In charge 0 the atoms ended in different forms in HSE06 and r²SCAN, so part of their difference is one of structure.", "HSE06": 1.98, "HISS": 2.4, "TASK": 1.57, "r²SCAN": 1.33}, {"member": "Si", "note": "In HSE06's charge +2 and +1 the passivant isn't bonded to Si293, as it is in the rest. A level between the two sorts moves the passivant, which may have a barrier.", "HSE06": 2.73, "HISS": 3.19, "TASK": 2.33, "r²SCAN": 2.07}], "agreement": {"margin": 0.05, "HISS against HSE06": {"on_each_member's_sign": {"agree": 2, "disagree": 0}, "on_each_pair's_order": {"agree": 1, "disagree": 0}, "mean_difference": 0.44, "mean_absolute_difference_as_percent_of_the_mean_size": 18.7, "mean_absolute_difference_in_changes_between_members_as_percent_of_their_mean_size": 5.3}, "TASK against HSE06": {"on_each_member's_sign": {"agree": 2, "disagree": 0}, "on_each_pair's_order": {"agree": 1, "disagree": 0}, "mean_difference": -0.405, "mean_absolute_difference_as_percent_of_the_mean_size": 17.2, "mean_absolute_difference_in_changes_between_members_as_percent_of_their_mean_size": 1.3}, "r²SCAN against HSE06": {"on_each_member's_sign": {"agree": 2, "disagree": 0}, "on_each_pair's_order": {"agree": 1, "disagree": 0}, "mean_difference": -0.655, "mean_absolute_difference_as_percent_of_the_mean_size": 27.8, "mean_absolute_difference_in_changes_between_members_as_percent_of_their_mean_size": 1.3}}}]}